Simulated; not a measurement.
{"material": "amorphous SiO₂/largely crystalline HfO₂ with an oxide layer of 75% Sr and 25% B", "family": "dipole layers between amorphous silica and largely crystalline hafnia", "design": {"dopant": "B", "codopant": "Sr", "share": 75}, "added_cations_1e14_per_cm2": {"B": 1.81, "Sr": 5.44}, "method": "Learned potentials made this structure. NEP89 quenched the two films, and PET-MAD relaxed them, and then, with every mass set to 25 u, melted the middle of the stack at 5000 K, held it at 3200 K for 4.5 ps, cooled it to 1400 K in 9 ps and then to 100 K, and relaxed it. r²SCAN at 500 eV (PAW, Γ point, dipole correction) then relaxed it for up to 12 steps, towards 0.12 eV/Å. Atoms tagged 0 stayed where the potentials put them, and those tagged 2 moved as one body. The undoped stacks' and crystalline oxides' values were calculated beforehand in the DFT code, with the same PAW files. A threshold shift is the vacuum step of a blank, which is the same stack with a layer of HfO₂, less this stack's.", "check_against_measurements": "This method missed its check: for six elements, differences between mean shifts were 0.32 V off, where 0.25 was allowed and predicting no change gives 0.44. That supports a large change's direction, and not its size. The other quantities are unchecked. No measured shift was compared for B. Measured with Sr alone, in other stacks: the most negative of five caps of unknown dose (Kirsch et al., Applied Physics Letters, 2008), whose shifts were 0.25 to 0.6 V in size (Sivasubramani et al., VLSI Symposium 2007).", "limits": "There is no silicon channel, gate metal or fixed charge, and the layer was put at the interface by hand. The potentials have no explicit long-range electrostatics. PET-MAD's energies favour large dipoles more than r²SCAN's do, so it probably exaggerates differences between layers. The slab's free faces can set its gap. The melt's height is fixed by an assumed volume for each oxide, which the added thickness mostly repeats.", "note": "This is one small glass. Its step scatters from glass to glass by 0.6 to 1.2 V, depending on the layer, so only the mean of many is a prediction. A state's shares are as the DFT code divides it among the atoms, and another division would give other shares.", "zero_of_the_shifts": "The blank only adds HfO₂ to HfO₂, which should shift nothing, yet its vacuum step lies 0.26 ± 0.05 V from that of the stack with no layer, for an unknown cause. So the zero of these shifts is unsure by about that much, and those from the blank were mostly more negative than the measured ones.", "threshold_shift_of_all_cells_V": {"mean": -0.932, "standard_error": 0.089, "cells": 127, "mean_from_the_stack_with_no_layer": -0.661}, "r2SCAN": {"vacuum_step_hafnia_less_silica_eV": -1.143, "slab_gap_eV": 3.613, "highest_filled_state_shares": {"O": 0.94, "Si": 0.01, "Hf": 0.0, "B": 0.02, "Sr": 0.03}, "lowest_empty_state_shares": {"O": 0.4, "Si": 0.0, "Hf": 0.6, "B": 0.0, "Sr": 0.0}, "threshold_shift_V": -0.382, "largest_force_left_eV_per_angstrom": 0.127, "dopants": {"B": {"effective_coordination_number": 2.84, "oxygen_bond_angstrom": 1.368, "share_of_its_oxygens_on_Si": 0.33, "share_of_its_oxygens_on_Hf": 0.17}, "Sr": {"effective_coordination_number": 5.4, "oxygen_bond_angstrom": 2.541, "share_of_its_oxygens_on_Si": 0.39, "share_of_its_oxygens_on_Hf": 0.48}}, "Si_O_Si_bridges": 43, "oxygens_on_one_Si": 9, "O_O_bonds": 0}, "structure_from_the_learned_potentials": {"cell_angstrom": [10.5, 10.5, 29.0], "elements": "O Si Si O O O Si O O O O Si O Si Si O Si Si O O O Si Si O O O O O O O O O Si O O O Si Si O O O Si O O O O Si O Si O Si O O O O Si O O Si Si O O Si Si O O Si O Si O O O Hf O O Hf O O Hf O O O Hf Hf Hf O O Hf O O Hf O O Hf O O O Hf O O O O O O Hf Hf O O O O O O O O O O O Hf Hf O O O O O O Hf Hf O O Hf O O Hf Hf Hf O O O O Hf O Hf Hf Hf O O O B Sr O B Sr O O Sr Sr Sr O O Sr O", "tags": "11011110011110101111101110110111100101000000001100000110011111001001000012212211222112212211122211111112211121121222122111212212221122222111122111111111111111111", "positions_angstrom": [[1.564, 2.52, 9.485], [1.75, 8.282, 9.436], [0.545, 3.571, 8.832], [0.07, 2.294, 12.923], [10.332, 4.449, 9.992], [8.632, 2.593, 11.255], [7.113, 2.723, 10.785], [4.433, 6.752, 5.245], [5.133, 9.379, 5.741], [8.4, 9.395, 10.55], [4.824, 5.433, 9.478], [9.116, 5.242, 10.664], [8.722, 0.43, 12.696], [8.955, 9.348, 6.882], [5.357, 9.008, 11.702], [5.259, 4.156, 5.301], [0.421, 8.678, 13.616], [8.319, 9.426, 12.196], [1.398, 9.557, 12.658], [4.075, 1.709, 9.626], [8.871, 5.292, 12.169], [8.358, 6.497, 8.135], [2.673, 10.014, 11.791], [8.824, 3.536, 18.332], [6.139, 2.66, 12.045], [4.256, 7.725, 7.683], [8.784, 6.48, 9.691], [1.279, 7.304, 13.896], [6.817, 6.023, 8.059], [6.755, 9.209, 12.594], [9.465, 8.453, 12.863], [5.062, 7.508, 11.405], [5.363, 0.749, 9.424], [9.848, 2.943, 7.858], [9.446, 10.3, 8.096], [4.082, 9.689, 12.573], [4.066, 5.213, 5.679], [2.838, 2.324, 10.531], [5.896, 3.523, 7.712], [5.955, 1.586, 5.786], [10.474, 4.151, 5.569], [6.244, 3.152, 6.166], [1.408, 8.662, 7.919], [2.59, 8.597, 5.678], [10.284, 9.016, 5.956], [8.441, 7.936, 7.456], [1.843, 6.485, 15.224], [10.261, 0.675, 10.559], [6.064, 0.06, 6.4], [7.864, 3.404, 5.979], [1.165, 8.214, 6.386], [2.559, 4.74, 5.232], [1.379, 4.453, 7.735], [6.712, 1.636, 9.685], [2.508, 1.103, 11.592], [1.242, 4.994, 6.183], [0.971, 6.608, 6.215], [2.538, 6.8, 9.371], [9.694, 1.493, 11.888], [9.724, 9.879, 9.719], [5.44, 9.991, 10.404], [7.158, 4.21, 9.98], [9.262, 3.897, 6.643], [3.867, 6.323, 8.472], [2.683, 9.234, 10.346], [5.434, 0.229, 7.899], [4.122, 8.143, 6.084], [0.236, 8.586, 9.994], [6.134, 4.733, 8.773], [9.126, 5.378, 7.285], [7.634, 10.082, 6.242], [3.843, 5.244, 7.278], [3.693, 2.196, 18.273], [5.552, 7.651, 21.952], [5.55, 10.374, 21.758], [7.274, 2.264, 17.817], [9.051, 7.65, 21.95], [7.303, 5.164, 23.713], [1.889, 10.279, 19.689], [7.33, 1.062, 20.115], [9.054, 10.374, 21.759], [0.3, 2.724, 23.763], [9.051, 3.872, 23.34], [9.021, 10.16, 19.639], [9.506, 10.473, 16.241], [3.8, 5.165, 23.713], [9.049, 2.4, 21.95], [3.694, 7.351, 17.953], [3.8, 7.973, 23.765], [7.301, 2.723, 23.768], [0.487, 7.633, 18.509], [9.67, 9.032, 17.707], [0.227, 6.357, 20.117], [9.052, 9.121, 23.342], [0.302, 7.973, 23.765], [0.302, 10.415, 23.715], [10.476, 1.846, 16.277], [2.058, 4.791, 19.638], [0.292, 3.805, 19.858], [1.959, 1.022, 18.163], [8.794, 5.666, 15.659], [7.296, 5.847, 19.995], [2.387, 5.048, 14.748], [0.3, 5.165, 23.713], [2.052, 3.871, 23.34], [9.16, 5.041, 19.604], [3.807, 0.708, 20.017], [7.082, 2.605, 15.93], [7.301, 10.414, 23.715], [5.266, 6.076, 17.752], [3.786, 3.73, 19.786], [9.053, 5.124, 21.756], [2.218, 8.755, 18.438], [2.052, 10.374, 21.758], [5.552, 5.125, 21.757], [5.552, 2.4, 21.953], [7.414, 9.019, 19.503], [5.552, 3.871, 23.34], [7.301, 6.536, 22.239], [5.833, 3.53, 18.375], [1.982, 3.491, 18.019], [5.002, 8.807, 18.353], [2.052, 2.399, 21.95], [7.667, 10.015, 15.908], [3.801, 2.724, 23.766], [3.801, 1.284, 22.241], [5.416, 5.086, 19.558], [7.302, 7.973, 23.767], [2.05, 5.125, 21.757], [2.051, 9.121, 23.341], [8.966, 0.959, 18.085], [0.257, 1.085, 20.048], [0.3, 6.535, 22.239], [5.552, 9.121, 23.342], [0.3, 1.285, 22.24], [2.051, 7.651, 21.948], [3.801, 10.415, 23.716], [1.991, 6.208, 18.263], [3.867, 2.265, 16.374], [0.277, 2.349, 18.237], [3.841, 6.383, 20.038], [7.3, 1.285, 22.241], [3.801, 6.536, 22.239], [5.739, 10.228, 19.582], [3.11, 3.635, 11.353], [0.229, 9.012, 20.009], [5.729, 4.547, 13.455], [9.696, 6.09, 16.492], [3.867, 5.688, 12.151], [0.183, 9.49, 14.976], [5.42, 3.26, 13.116], [4.904, 4.341, 15.783], [4.581, 2.5, 13.837], [3.07, 7.249, 16.014], [7.274, 7.86, 17.38], [5.61, 0.743, 15.211], [2.068, 2.571, 14.289], [9.388, 6.286, 17.898], [0.492, 6.585, 16.252], [8.487, 3.899, 14.076], [5.629, 0.954, 18.0]]}, "structure_after_r2SCAN": {"cell_angstrom": [10.5, 10.5, 29.0], "elements": "O Si Si O O O Si O O O O Si O Si Si O Si Si O O O Si Si O O O O O O O O O Si O O O Si Si O O O Si O O O O Si O Si O Si O O O O Si O O Si Si O O Si Si O O Si O Si O O O Hf O O Hf O O Hf O O O Hf Hf Hf O O Hf O O Hf O O Hf O O O Hf O O O O O O Hf Hf O O O O O O O O O O O Hf Hf O O O O O O Hf Hf O O Hf O O Hf Hf Hf O O O O Hf O Hf Hf Hf O O O B Sr O B Sr O O Sr Sr Sr O O Sr O", "tags": "11011110011110101111101110110111100101000000001100000110011111001001000012212211222112212211122211111112211121121222122111212212221122222111122111111111111111111", "positions_angstrom": [[1.479, 2.439, 9.453], [1.678, 8.191, 9.416], [0.545, 3.571, 8.832], [0.033, 2.207, 12.748], [10.381, 4.519, 9.957], [8.822, 2.405, 10.798], [7.265, 2.712, 10.694], [4.433, 6.752, 5.245], [5.133, 9.379, 5.741], [8.285, 9.409, 10.391], [4.815, 5.408, 9.474], [9.086, 5.189, 10.636], [8.64, 0.427, 12.531], [8.955, 9.348, 6.882], [5.22, 8.977, 11.612], [5.259, 4.156, 5.301], [0.241, 8.58, 13.395], [8.174, 9.434, 12.03], [1.269, 9.588, 12.628], [3.988, 1.743, 9.518], [8.822, 5.041, 12.131], [8.358, 6.497, 8.135], [2.563, 9.96, 11.762], [8.473, 3.297, 17.905], [6.63, 2.787, 12.151], [4.256, 7.725, 7.683], [8.742, 6.461, 9.706], [1.044, 7.161, 13.451], [6.817, 6.023, 8.059], [6.626, 9.224, 12.464], [9.298, 8.416, 12.627], [4.939, 7.493, 11.26], [5.276, 0.782, 9.395], [9.848, 2.943, 7.858], [9.446, 10.3, 8.096], [3.959, 9.598, 12.562], [4.066, 5.213, 5.679], [2.764, 2.275, 10.46], [5.896, 3.523, 7.712], [5.955, 1.586, 5.786], [10.474, 4.151, 5.569], [6.244, 3.152, 6.166], [1.408, 8.662, 7.919], [2.59, 8.597, 5.678], [10.284, 9.016, 5.956], [8.441, 7.936, 7.456], [1.519, 6.313, 14.794], [10.399, 0.421, 10.542], [6.064, 0.06, 6.4], [7.864, 3.404, 5.979], [1.165, 8.214, 6.386], [2.559, 4.74, 5.232], [1.379, 4.453, 7.735], [6.588, 1.668, 9.709], [2.499, 1.047, 11.526], [1.242, 4.994, 6.183], [0.971, 6.608, 6.215], [2.507, 6.742, 9.346], [9.727, 1.372, 11.696], [9.705, 9.754, 9.658], [5.253, 10.04, 10.387], [7.236, 4.198, 9.906], [9.262, 3.897, 6.643], [3.867, 6.323, 8.472], [2.563, 9.157, 10.346], [5.434, 0.229, 7.899], [4.122, 8.143, 6.084], [0.132, 8.393, 9.917], [6.134, 4.733, 8.773], [9.126, 5.378, 7.285], [7.634, 10.082, 6.242], [3.843, 5.244, 7.278], [3.229, 1.974, 17.739], [5.159, 7.4, 21.461], [5.158, 10.123, 21.268], [6.922, 1.996, 17.462], [8.659, 7.399, 21.46], [6.911, 4.913, 23.223], [1.493, 10.081, 19.201], [6.929, 0.841, 19.608], [8.661, 10.123, 21.268], [-0.092, 2.473, 23.273], [8.659, 3.62, 22.85], [8.638, 9.871, 19.177], [9.123, 10.286, 15.827], [3.408, 4.914, 23.223], [8.657, 2.149, 21.46], [3.322, 7.157, 17.494], [3.408, 7.722, 23.275], [6.908, 2.472, 23.278], [0.123, 7.423, 18.066], [9.264, 8.794, 17.295], [-0.137, 6.124, 19.646], [8.66, 8.87, 22.851], [-0.091, 7.722, 23.274], [-0.09, 10.164, 23.225], [9.918, 1.737, 15.817], [1.689, 4.578, 19.134], [-0.077, 3.594, 19.392], [1.536, 0.779, 17.616], [8.327, 5.461, 15.285], [6.936, 5.684, 19.541], [2.148, 4.944, 14.284], [-0.092, 4.914, 23.223], [1.659, 3.62, 22.849], [8.786, 4.827, 19.134], [3.389, 0.498, 19.532], [6.805, 2.304, 15.565], [6.909, 10.162, 23.225], [4.919, 5.909, 17.288], [3.445, 3.519, 19.187], [8.66, 4.873, 21.265], [1.858, 8.531, 18.023], [1.66, 10.122, 21.268], [5.159, 4.874, 21.267], [5.159, 2.149, 21.462], [6.992, 8.805, 19.018], [5.159, 3.62, 22.85], [6.908, 6.285, 21.749], [5.666, 3.431, 17.936], [1.556, 3.268, 17.532], [4.62, 8.634, 17.826], [1.659, 2.148, 21.46], [7.33, 9.733, 15.452], [3.409, 2.473, 23.276], [3.408, 1.033, 21.751], [5.072, 4.908, 19.084], [6.909, 7.721, 23.277], [1.658, 4.873, 21.266], [1.659, 8.869, 22.85], [8.619, 0.706, 17.659], [-0.131, 0.86, 19.574], [-0.092, 6.284, 21.748], [5.16, 8.87, 22.851], [-0.093, 1.034, 21.75], [1.658, 7.4, 21.458], [3.409, 10.164, 23.226], [1.612, 5.99, 17.761], [3.565, 2.185, 15.879], [-0.149, 2.159, 17.783], [3.442, 6.159, 19.557], [6.908, 1.034, 21.751], [3.408, 6.285, 21.749], [5.323, 10.021, 19.093], [2.965, 3.572, 11.323], [-0.139, 8.775, 19.572], [5.347, 4.55, 13.132], [9.312, 5.864, 16.038], [3.571, 5.738, 12.022], [-0.025, 9.222, 14.83], [5.442, 3.233, 12.856], [4.977, 4.128, 15.475], [4.656, 2.281, 13.371], [2.674, 7.156, 15.591], [6.917, 7.618, 16.875], [5.299, 0.472, 14.779], [2.188, 2.595, 13.724], [9.066, 6.06, 17.449], [0.11, 6.3, 15.718], [8.617, 3.405, 14.006], [5.193, 0.796, 17.549]]}, "run_times": ["melt and quench of 2 cells with the learned potential PET-MAD, 64 runs (161 atoms): 2,542 to 6,473 s each on 4 vCPUs (AMD EPYC, Intel Xeon).", "r²SCAN relaxation, 127 runs (161 atoms): 115 to 875 s each on 16 vCPUs (AMD EPYC, Intel Xeon).", "HSE06 single point, 4 runs (161 atoms): 391 to 465 s each on 16 vCPUs (AMD EPYC)."]}